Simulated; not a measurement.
{"formula": "Rb2CdCl4", "space_group": "I4/mmm", "property": "relaxed structure and formation energy", "method": {"name": "r²SCAN+rVV10", "program": "dft", "known_error": "On compounds with a large volume per atom in our tests, it missed measured formation enthalpies by 0.06 eV per atom and volumes by 1.7% on average. Its competing phases and elements may have used any of our builds. Put on one zero, their energies agreed within 0.13 meV per atom in nine of ten, but about one magnetic run in fifty ended in another state."}, "notes": ["The hull is built from a list of measured and predicted phases of these elements, in the same method. Most of those were relaxed by a learned potential and then loosely by DFT, which in a few left the potential's cell as it was.", "A label such as Cl1 counts that element's sites, in the structure's order.", "The formation energy is relative to bcc Rb, hcp Cd and Cl₂ molecules.", "The gap of a halide in r²SCAN+rVV10 is typically 25 to 35% too narrow, by our tests."], "caution": "Some of these results are doubtful; see the notes after them.", "structure": {"cell": {"a": 5.17, "c": 16.116}, "sites": [["Rb", "4e", 0, 0, 0.3605], ["Cd", "2a", 0, 0, 0], ["Cl", "4c", 0, 0.5, 0], ["Cl", "4e", 0, 0, 0.1613]], "relaxed_in": "r²SCAN+rVV10", "before_relaxation": {"source": "a calculated one from the Materials Project", "space_group": "I4/mmm", "cell": {"a": 5.217, "c": 16.277}, "sites": [["Rb", "4e", 0, 0, 0.36], ["Cd", "2a", 0, 0, 0], ["Cl", "4c", 0, 0.5, 0], ["Cl", "4e", 0, 0, 0.1603]]}}, "values": {"formation_energy_eV_per_atom": -1.951, "energy_above_hull_meV_per_atom": 16, "cohesive_energy_eV_per_atom": 3.13, "band_gap_eV": 3.85, "gap_is_direct": false, "least_direct_gap_eV": 4.29, "density_g_per_cm3": 3.28, "volume_Å3_per_atom": 30.77, "magnetic_order": "none", "dimensions_of_bonding": 3, "is_polar": false, "nearest_neighbours_Å": {"Cd–Cl": 2.59, "Rb–Cl": 3.21}, "neighbours": {"Rb": "9 Cl (1 at 3.21, 4 at 3.43 and 4 at 3.67 Å)", "Cd": "6 Cl (4 at 2.59 and 2 at 2.60 Å) [CdCl₆ octahedron]", "Cl1": "2 Cd at 2.59 Å (180° apart) and 4 Rb at 3.43 Å", "Cl2": "1 Cd at 2.60 Å and 5 Rb (1 at 3.21 and 4 at 3.67 Å)"}, "lowest_mixture_of_other_formulas": [{"formula": "Rb4CdCl6", "space_group": "R-3c", "share_of_atoms": 0.524, "formation_energy_eV_per_atom": -2.092, "structure_is_from": "the Materials Project"}, {"formula": "RbCdCl3", "space_group": "Pnma", "share_of_atoms": 0.476, "formation_energy_eV_per_atom": -1.829, "structure_is_from": "the Materials Project"}], "energy_above_that_mixture_meV_per_atom": 16}, "notes_on_the_results": {"notes": ["A learned potential took the relaxation's first steps, and DFT finished it. Its relaxation looked for no distortion of lower symmetry, except any that an order of spins or orbitals brings. A separate calculation of its harmonic phonons, in the same method, gave an imaginary mode. That may mean that the crystal would distort at 0 K. These values are for the structure as given.", "Through its 6 Cl, Cd shares corners with 4 Cd (Cd–Cl–Cd 180°). That count leaves out Rb.", "Learned potentials relaxed some other structures of this formula and put them higher, and DFT didn't calculate them, so one may still be lower. The nearest are in space groups Pbam, Pna2_1 and P2_1/m, and are estimated to lie about 15, 35 and 35 meV per atom higher.", "The relaxed crystal is itself among the listed phases, one from the Materials Project, and the Materials Project or the COD lists a sample in its space group.", "No moments survive from a start with parallel spins.", "The band gap is indirect, from the zone-boundary point k = (0.5, 0.5, 0) to Γ. The least direct gap lies at Γ. Here k is in the reciprocal axes of the conventional cell."]}, "run_times": {"relaxation_and_ground_state": ["r²SCAN+rVV10 single point, 2 runs (7 atoms): 8 s (36 k-points, spin-polarised) and 11 s (200 k-points) on 4 vCPUs (AMD EPYC).", "r²SCAN+rVV10 relaxation (7 atoms, 36 k-points, 5 steps): 10 s on 4 vCPUs (AMD EPYC).", "r²SCAN+rVV10 single point with band energies, 2 runs (7 atoms, 75 k-points): 8 s (bands at 50 k-points) and 10 s (bands at 14 k-points) on 4 vCPUs (AMD EPYC).", "Together these used 3.1 vCPU-minutes."]}}